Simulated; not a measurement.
{"formula": "Ni4Pd5", "space_group": "Immm", "property": "relaxed structure and formation energy", "method": {"name": "r²SCAN", "program": "dft", "known_error": "On magnetic metals in our tests, it missed measured formation enthalpies by 0.08 eV per atom and volumes by 2% on average. Its competing phases and elements may have used one too. Put on one zero, their energies agreed within 0.13 meV per atom in nine of ten, but about one magnetic run in fifty ended in another state."}, "notes": ["A learned potential took the relaxation's first steps, and DFT finished it. No distortion of lower symmetry was looked for, except any that an order of spins or orbitals brings, so the crystal may be unstable against one.", "The hull is built from a list of measured and predicted phases of these elements, in the same method. Most of those were relaxed by a learned potential and then loosely by DFT, which in a few left the potential's cell as it was.", "In our tests the cohesive energies of 22 transition metals missed by 0.4 eV per atom on average, and a compound carries its elements' errors in proportion.", "The states at the Fermi level are averaged over about 0.1 eV.", "A label such as Pd1 counts that element's sites, in the structure's order.", "The formation energy is relative to ferromagnetic fcc Ni and fcc Pd (ferromagnetic in r²SCAN, unlike the real metal; the moments lower it by about 10 meV per atom).", "Our list of phases has no other structure of this formula, so none was compared.", "r²SCAN can give a metal moments that are too large, or that the real one lacks, and can choose the wrong order."], "values": {"formation_energy_eV_per_atom": 0.014, "energy_above_hull_meV_per_atom": 30, "cohesive_energy_eV_per_atom": 4.33, "band_gap_eV": 0.0, "states_at_fermi_level_per_eV_per_atom": 0.96, "unenhanced_sommerfeld_coefficient_mJ_per_K2_per_mol_of_atoms": 2.25, "density_g_per_cm3": 10.66, "volume_Å3_per_atom": 13.27, "magnetic_order": "ferromagnetic", "kind_of_order_is_decided_in_this_method": true, "net_moment_μB_per_formula_unit": 5.27, "dimensions_of_bonding": 3, "is_polar": false, "nearest_neighbours_Å": {"Ni–Pd": 2.55}, "neighbours": {"Ni": "7 Pd at 2.55 to 2.66 Å and 5 Ni (2 at 2.60, 2 at 2.71 and 1 at 2.80 Å) [cuboctahedron]", "Pd1": "8 Ni at 2.66 Å and 4 Pd (2 at 2.67 and 2 at 2.71 Å) [cuboctahedron]", "Pd2": "4 Ni at 2.59 Å and 8 Pd at 2.67 to 2.78 Å [cuboctahedron]", "Pd3": "6 Ni (4 at 2.55 and 2 at 2.65 Å) and 6 Pd (2 at 2.71 and 4 at 2.78 Å) [cuboctahedron]"}, "lowest_mixture_of_other_formulas": [{"formula": "NiPd3", "space_group": "P4/mmm", "share_of_atoms": 0.741, "formation_energy_eV_per_atom": -0.023, "structure_is_by_analogy": true}, {"formula": "Ni", "share_of_atoms": 0.259}], "energy_above_that_mixture_meV_per_atom": 30}, "structure": {"cell": {"a": 2.711, "b": 8.082, "c": 10.902}, "sites": [["Ni", "8l", 0, 0.3265, 0.3345], ["Pd", "2a", 0, 0, 0], ["Pd", "4g", 0, 0.331, 0], ["Pd", "4i", 0, 0, 0.3164]], "relaxed_in": "r²SCAN", "before_relaxation": {"source": "a calculated one from the Alexandria database", "space_group": "Immm", "cell": {"a": 2.718, "b": 8.157, "c": 11.037}, "sites": [["Ni", "8l", 0, 0.3264, 0.3319], ["Pd", "2a", 0, 0, 0], ["Pd", "4g", 0, 0.3303, 0], ["Pd", "4i", 0, 0, 0.3188]]}}, "notes_on_the_results": {"notes": ["The relaxed crystal is itself among the listed phases, one from Alexandria."]}, "run_times": {"relaxation_and_ground_state": ["The learned potential PET-OMat, first guess at the structure, which DFT may not use (9 atoms): 10 s on 4 vCPUs (AMD EPYC).", "r²SCAN single point, 11 runs: from 8 s (9 atoms, 375 k-points, light settings) to 87 s (18 atoms, 192 k-points, spin-polarised, light settings) on 4 vCPUs, summing to 8.1 min.", "r²SCAN single point, 7 runs (spin-polarised): from 16 s (9 atoms, 864 k-points) to 34 s (18 atoms, 192 k-points, light settings) on 16 vCPUs, summing to 2.8 min.", "r²SCAN single point, 5 runs (spin-polarised): from 4 s (18 atoms, 270 k-points, light settings) to 5 s (36 atoms, 96 k-points, light settings) on one H100 GPU, summing to 21 s.", "r²SCAN relaxation (9 atoms, 375 k-points, spin-polarised, 5 steps): 20 s on 16 vCPUs (AMD EPYC).", "r²SCAN relaxation (18 atoms, 432 k-points, spin-polarised, 5 steps): 6 s on one H100 GPU.", "r²SCAN single point (9 atoms, 375 k-points, spin-polarised, light settings): 63 s on 4 vCPUs (Intel Xeon Platinum 8488C).", "r²SCAN single point with band energies (9 atoms, 864 k-points, bands at 282 k-points, spin-polarised): 34 s on 16 vCPUs (AMD EPYC).", "Together these used 96 vCPU-minutes and 27 s of an H100."]}}